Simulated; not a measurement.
{"series": "Loss of a proton from Au(I) with 1 × L, at a net charge of 0", "what_changes": "the ligand L", "about": "These values are gathered from the members' own records, and the series may have further members that aren't given here. A pair of members is compared in the methods that have both. The methods disagree on it if two put it in opposite orders, each by more than any stated margin, and it's otherwise too close to tell if one is within that margin. Signs are counted likewise. A percentage is null where the mean size is within the margin. Agreement between methods doesn't show that they're right.", "quantities": [{"quantity": "pKa, with 12 outer waters", "methods_and_checks": ["Single points in def2-TZVPD and SMD water, with any CCSD(T) in a local approximation (DLPNO) and near its basis limit, on B3LYP-D4's structures and vibrations of the lowest forms that a learned potential proposed, at 25 °C. Any CCSD(T) has ωB97M-V's outer waters. All methods share their arrangements, which scatter by about 6 kJ/mol a solute, so small differences between members may be chance. Against 183 pKa values of complexes and oxoacids that were measured, or follow from measured constants, ωB97M-V's values with 12 outer waters were 1.6 powers of ten off on average (26% of their mean size), with a mean error of −0.3. The other methods' average misses were: PBE0-D3(BJ) 2.2, r²SCAN-D4 2.6, CCSD(T) 2.1 (on 81). Between like-charged cases that differ only in the ion or the ligand, the 1548 changes were off by 55% of their measured mean size, and 90% of the 1221 of a power of ten or more had the right sign. Within one oxidation state, the 563 changes were off by 80% of their measured mean size, and 85% of the 362 of a power of ten or more had the right sign. The check of ωB97M-V, whose marks were 2 powers of ten, 50% and 85%, was missed. "], "members": [{"member": "5-aminotetrazolate", "note": "[Au(CH₂N₅)(H₂O)] ⇌ [Au(CH₂N₅)(OH)]⁻ + H⁺.", "ωB97M-V": 6.5, "PBE0-D3(BJ)": 6.3, "r²SCAN-D4": 4.7, "CCSD(T)": 5.8}, {"member": "acetate", "note": "[Au(C₂H₃O₂)(H₂O)] ⇌ [Au(C₂H₃O₂)(OH)]⁻ + H⁺.", "ωB97M-V": 7.4, "PBE0-D3(BJ)": 5.5, "r²SCAN-D4": 5.5, "CCSD(T)": 7.0}, {"member": "acetylacetonate", "note": "[Au(C₅H₇O₂)(H₂O)] ⇌ [Au(C₅H₇O₂)(OH)]⁻ + H⁺.", "ωB97M-V": 8.0, "PBE0-D3(BJ)": 7.5, "r²SCAN-D4": 6.4, "CCSD(T)": 8.7}, {"member": "chloride", "note": "[AuCl(H₂O)] ⇌ [AuCl(OH)]⁻ + H⁺.", "ωB97M-V": 7.0, "PBE0-D3(BJ)": 5.8, "r²SCAN-D4": 5.0, "CCSD(T)": 6.7}, {"member": "glycinate", "note": "[Au(C₂H₄NO₂)(H₂O)] ⇌ [Au(C₂H₄NO₂)(OH)]⁻ + H⁺.", "ωB97M-V": 5.3, "PBE0-D3(BJ)": 4.6, "r²SCAN-D4": 3.3, "CCSD(T)": 5.0}, {"member": "malonate", "note": "[Au(C₃H₃O₄)(H₂O)] ⇌ [Au(C₃H₃O₄)(OH)]⁻ + H⁺.", "ωB97M-V": 5.7, "PBE0-D3(BJ)": 4.9, "r²SCAN-D4": 3.7, "CCSD(T)": 5.2}, {"member": "nitrate", "note": "[Au(NO₃)(H₂O)] ⇌ [Au(NO₃)(OH)]⁻ + H⁺.", "ωB97M-V": 5.2, "PBE0-D3(BJ)": 4.8, "r²SCAN-D4": 3.6, "CCSD(T)": 4.7}, {"member": "oxalate", "note": "[Au(C₂HO₄)(H₂O)] ⇌ [Au(C₂O₄)(H₂O)]⁻ + H⁺.", "ωB97M-V": 1.1, "PBE0-D3(BJ)": -0.8, "r²SCAN-D4": -0.7, "CCSD(T)": 1.4}, {"member": "sulfate", "note": "[Au(HSO₄)(H₂O)] ⇌ [Au(SO₄)(H₂O)]⁻ + H⁺. Its record lists a doubt.", "ωB97M-V": -3.2, "PBE0-D3(BJ)": -2.8, "r²SCAN-D4": -3.7, "CCSD(T)": -3.6}], "agreement": {"margin": 0.5, "all methods": {"on_each_member's_sign": {"agree": 8, "disagree": 1}, "on_each_pair's_order": {"agree": 30, "disagree": 1, "too_close_to_tell": 5}}, "PBE0-D3(BJ) against ωB97M-V": {"on_each_member's_sign": {"agree": 8, "disagree": 1}, "on_each_pair's_order": {"agree": 30, "disagree": 1, "too_close_to_tell": 5}, "mean_difference": -0.8, "mean_absolute_difference_as_percent_of_the_mean_size": 16.2, "mean_absolute_difference_in_changes_between_members_as_percent_of_their_mean_size": 23.6}, "r²SCAN-D4 against ωB97M-V": {"on_each_member's_sign": {"agree": 8, "disagree": 1}, "on_each_pair's_order": {"agree": 31, "disagree": 0, "too_close_to_tell": 5}, "mean_difference": -1.69, "mean_absolute_difference_as_percent_of_the_mean_size": 30.8, "mean_absolute_difference_in_changes_between_members_as_percent_of_their_mean_size": 11.8}, "CCSD(T) against ωB97M-V": {"on_each_member's_sign": {"agree": 9, "disagree": 0}, "on_each_pair's_order": {"agree": 31, "disagree": 0, "too_close_to_tell": 5}, "mean_difference": -0.233, "mean_absolute_difference_as_percent_of_the_mean_size": 8.3, "mean_absolute_difference_in_changes_between_members_as_percent_of_their_mean_size": 12.4}}}, {"quantity": "pKa, with no outer waters", "methods_and_checks": ["Single points in def2-TZVPD and SMD water, with any CCSD(T) in a local approximation (DLPNO) and near its basis limit, on B3LYP-D4's structures and vibrations of the lowest forms that a learned potential proposed, at 25 °C. Each species' form was chosen by ωB97M-V, allowing for outer waters, and so needn't be its lowest without them, or in another method. Against 184 pKa values of complexes and oxoacids that were measured, or follow from measured constants, ωB97M-V's values with no outer waters were 3.7 powers of ten off on average (61% of their mean size), with a mean error of −1.6. The other methods' average misses were: PBE0-D3(BJ) 3.7, r²SCAN-D4 3.6, LC-ωPBE-D3(BJ) 3.8, CCSD(T) 4.3 (on 98). Between like-charged cases that differ only in the ion or the ligand, the 1583 changes were off by 91% of their measured mean size, and 87% of the 1256 of a power of ten or more had the right sign. Within one oxidation state, the 564 changes were off by 118% of their measured mean size, and 85% of the 363 of a power of ten or more had the right sign. The check of ωB97M-V, whose marks were 2 powers of ten, 50% and 85%, was missed. "], "members": [{"member": "5-aminotetrazolate", "note": "[Au(CH₂N₅)(H₂O)] ⇌ [Au(CH₂N₅)(OH)]⁻ + H⁺.", "ωB97M-V": 4.0, "PBE0-D3(BJ)": 5.7, "r²SCAN-D4": 3.9, "LC-ωPBE-D3(BJ)": 6.5, "CCSD(T)": 5.0}, {"member": "acetate", "note": "[Au(C₂H₃O₂)(H₂O)] ⇌ [Au(C₂H₃O₂)(OH)]⁻ + H⁺.", "ωB97M-V": 3.9, "PBE0-D3(BJ)": 5.4, "r²SCAN-D4": 3.5, "LC-ωPBE-D3(BJ)": 6.3, "CCSD(T)": 5.2}, {"member": "acetylacetonate", "note": "[Au(C₅H₇O₂)(H₂O)] ⇌ [Au(C₅H₇O₂)(OH)]⁻ + H⁺.", "ωB97M-V": 6.9, "PBE0-D3(BJ)": 8.8, "r²SCAN-D4": 6.9, "LC-ωPBE-D3(BJ)": 9.2, "CCSD(T)": 9.3}, {"member": "chloride", "note": "[AuCl(H₂O)] ⇌ [AuCl(OH)]⁻ + H⁺.", "ωB97M-V": 5.5, "PBE0-D3(BJ)": 7.1, "r²SCAN-D4": 5.2, "LC-ωPBE-D3(BJ)": 7.9, "CCSD(T)": 6.9}, {"member": "glycinate", "note": "[Au(C₂H₄NO₂)(H₂O)] ⇌ [Au(C₂H₄NO₂)(OH)]⁻ + H⁺.", "ωB97M-V": 4.6, "PBE0-D3(BJ)": 6.4, "r²SCAN-D4": 4.5, "LC-ωPBE-D3(BJ)": 7.1, "CCSD(T)": 5.9}, {"member": "malonate", "note": "[Au(C₃H₃O₄)(H₂O)] ⇌ [Au(C₃H₃O₄)(OH)]⁻ + H⁺.", "ωB97M-V": 3.8, "PBE0-D3(BJ)": 5.1, "r²SCAN-D4": 3.2, "LC-ωPBE-D3(BJ)": 6.2, "CCSD(T)": 5.0}, {"member": "nitrate", "note": "[Au(NO₃)(H₂O)] ⇌ [Au(NO₃)(OH)]⁻ + H⁺.", "ωB97M-V": 3.1, "PBE0-D3(BJ)": 4.3, "r²SCAN-D4": 2.3, "LC-ωPBE-D3(BJ)": 5.6, "CCSD(T)": 4.3}, {"member": "oxalate", "note": "[Au(C₂HO₄)(H₂O)] ⇌ [Au(C₂O₄)(H₂O)]⁻ + H⁺.", "ωB97M-V": 2.4, "PBE0-D3(BJ)": 4.4, "r²SCAN-D4": 3.2, "LC-ωPBE-D3(BJ)": 5.0, "CCSD(T)": 4.4}, {"member": "sulfate", "note": "[Au(HSO₄)(H₂O)] ⇌ [Au(SO₄)(H₂O)]⁻ + H⁺. Its record lists a doubt.", "ωB97M-V": -3.3, "PBE0-D3(BJ)": -0.9, "r²SCAN-D4": -2.3, "LC-ωPBE-D3(BJ)": -0.8, "CCSD(T)": -2.0}], "agreement": {"margin": 0.5, "all methods": {"on_each_member's_sign": {"agree": 9, "disagree": 0}, "on_each_pair's_order": {"agree": 30, "disagree": 1, "too_close_to_tell": 5}}, "PBE0-D3(BJ) against ωB97M-V": {"on_each_member's_sign": {"agree": 9, "disagree": 0}, "on_each_pair's_order": {"agree": 32, "disagree": 0, "too_close_to_tell": 4}, "mean_difference": 1.71, "mean_absolute_difference_as_percent_of_the_mean_size": 41.1, "mean_absolute_difference_in_changes_between_members_as_percent_of_their_mean_size": 14.8}, "r²SCAN-D4 against ωB97M-V": {"on_each_member's_sign": {"agree": 9, "disagree": 0}, "on_each_pair's_order": {"agree": 30, "disagree": 1, "too_close_to_tell": 5}, "mean_difference": -0.0556, "mean_absolute_difference_as_percent_of_the_mean_size": 10.9, "mean_absolute_difference_in_changes_between_members_as_percent_of_their_mean_size": 23.3}, "LC-ωPBE-D3(BJ) against ωB97M-V": {"on_each_member's_sign": {"agree": 9, "disagree": 0}, "on_each_pair's_order": {"agree": 33, "disagree": 0, "too_close_to_tell": 3}, "mean_difference": 2.46, "mean_absolute_difference_as_percent_of_the_mean_size": 58.9, "mean_absolute_difference_in_changes_between_members_as_percent_of_their_mean_size": 3.4}, "CCSD(T) against ωB97M-V": {"on_each_member's_sign": {"agree": 9, "disagree": 0}, "on_each_pair's_order": {"agree": 32, "disagree": 0, "too_close_to_tell": 4}, "mean_difference": 1.46, "mean_absolute_difference_as_percent_of_the_mean_size": 34.9, "mean_absolute_difference_in_changes_between_members_as_percent_of_their_mean_size": 15.8}}}]}